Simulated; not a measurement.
{"formula": "InNbF6", "space_group": "R-3", "property": "band gap", "method": {"name": "HSE06, without phonons or spin–orbit coupling, but for the values that name the coupling", "program": "dft", "known_error": "We have no test on such crystals, and in our tests on other compounds of early transition metals HSE06 was usually wider than the measured gap, mostly an edge of absorption, by 0.4 to 1.0 eV."}, "notes": ["Coordinates of k are in the reciprocal axes of the conventional cell."], "caution": "The crystal's structure or ground state is in some doubt; see the notes after the results.", "structure": {"cell": {"a": 5.365, "c": 18.197}, "sites": [["In", "3a", 0, 0, 0], ["Nb", "3b", 0, 0, 0.5], ["F", "18f", -0.0133, 0.2814, 0.5614]], "relaxed_in": "r²SCAN", "starting_structure": "a calculated one, made by putting other elements into a structure from the Materials Project or the Crystallography Open Database and relaxing it with the learned potential PET-OMat"}, "values": {"band_gap_eV": 3.81, "gap_type": "direct", "valence_top_at": "zone-boundary point k = (0.5, 0, 0.5)", "conduction_bottom_at": "zone-boundary point k = (0.5, 0, 0.5)", "least_direct_gap_eV": 3.81, "band_gap_with_spin_orbit_eV": 3.77}, "ground_state": {"method": "r²SCAN", "program": "dft", "energy_above_hull_meV_per_atom": 24, "band_gap_eV": 3.07, "magnetic_order": "none"}, "notes_on_the_results": {"notes": ["The gap with spin–orbit coupling is HSE06's, less the 0.04 eV that the coupling takes from the gap in r²SCAN on this structure.", "The remaining notes are on the crystal's structure and ground state.", "The crystal's relaxation moved far from the starting structure.", "The crystal lies 24 meV per atom above another structure of this formula, one from our own calculations in space group P2/c."]}, "run_times": {"this_property": ["HSE06 single point with band energies (8 atoms, 36 k-points, bands at 4 k-points): 9 s on 16 vCPUs (AMD EPYC).", "r²SCAN+SOC single point with band energies (8 atoms, 81 k-points, with a search for the band edges over many further k-points): 5 s on 16 vCPUs (AMD EPYC).", "Together these used 3.7 vCPU-minutes.", "Of these, the runs added for a study of the band edges with spin–orbit coupling (methods run: r²SCAN+SOC) used 80 vCPU-seconds.", "A calculation may also rest on runs that weren't added for it."]}}